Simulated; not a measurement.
{"formula": "LiAc3V2O9", "space_group": "C2", "property": "Bader charges", "method": {"name": "r²SCAN+U (U = 1 eV on V), with Bader's analysis of the density", "program": "our DFT code", "known_error": "In our tests on over 100 crystals, our DFT code's and VASP's mean charges of an element differed by 0.01 e in the median, and by about 0.3 e at most, in perchlorates, where our DFT code's match a calculation with all the electrons."}, "notes": ["Sites are numbered by element in the order of the structure's list, and are given only where an element's atoms differ by 0.05 e or more.", "A Bader charge is not an oxidation state: in a salt it's usually smaller, and in an alloy it also counts how the atoms share the space.", "Our own script averages the atoms' charges, and gives any maximum of the density on a bond between two like atoms of a non-metal or metalloid to those atoms.", "The values leave out spin–orbit coupling.", "The remaining notes are on the crystal's structure and ground state.", "r²SCAN+U can choose the wrong magnetic order, or give one to a crystal that really has none.", "A U can give moments to a compound with one d electron that really has none, as it does the metal SrVO₃, and VO₂, whose ions really pair.", "With a U, an order of the d orbitals can distort a crystal far more than it really does."], "structure": {"cell": {"a": 9.726, "b": 5.525, "c": 6.837, "beta": 91.28}, "sites": [["Li", "2a", 0, 0, 0], ["Ac", "2b", 0, 0.0056, 0.5], ["Ac", "4c", 0.1672, 0.4982, 0.8419], ["V", "4c", 0.1655, 0.5027, 0.3259], ["O", "2b", 0, 0.5077, 0.5], ["O", "4c", 0.0841, 0.7306, 0.1747], ["O", "4c", 0.0891, 0.2461, 0.1806], ["O", "4c", 0.1735, 0.9921, 0.8261], ["O", "4c", 0.2497, 0.2848, 0.5136]], "relaxed_in": "r²SCAN+U (U = 1 eV on V)", "starting_structure": "a calculated one from the Alexandria database"}, "values": {"mean_charges_e": {"Li": 0.9, "Ac": 2.29, "V": 2.16, "O": -1.34}, "charges_of_unlike_sites_e": {"O1": -1.38, "O2": -1.29, "O3": -1.35, "O4": -1.36, "O5": -1.36}, "mean_basin_volumes_Å3": {"Li": 2.7, "Ac": 19.8, "V": 6.6, "O": 12.0}}, "ground_state": {"method": "r²SCAN+U", "program": "our DFT code", "energy_above_hull_meV_per_atom": 0, "magnetic_order": "antiferromagnetic"}, "notes_on_the_results": {"notes": ["The remaining notes are on the crystal's structure and ground state.", "The crystal's relaxation began in space group P-3m1 with 15 atoms in the primitive cell, and didn't keep that symmetry."]}, "run_times": {"this_property": ["Our DFT code, r²SCAN+U single point with Bader charges (30 atoms, 120 k-points, spin-polarised): 4.0 min on 16 vCPUs (Intel Xeon)."]}}